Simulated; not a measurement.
{"formula": "V2FeCoIr2Al2", "space_group": "P-4m2", "property": "Bader charges", "method": {"name": "r²SCAN, with Bader's analysis of the density", "program": "our DFT code", "known_error": "In our tests on over 100 crystals, our DFT code's and VASP's mean charges of an element differed by 0.01 e in the median, and by about 0.3 e at most, in perchlorates, where our DFT code's match a calculation with all the electrons."}, "notes": ["Sites are numbered by element in the order of the structure's list, and are given only where an element's atoms differ by 0.05 e or more.", "A Bader charge is not an oxidation state: in a salt it's usually smaller, and in an alloy it also counts how the atoms share the space.", "Our own script averages the atoms' charges, and gives any maximum of the density on a bond between two like atoms of a non-metal or metalloid to those atoms.", "Electrons between the atoms, as in an electride, count as an atom's unless the density has a maximum there.", "The values leave out spin–orbit coupling.", "The remaining notes are on the crystal's structure and ground state.", "r²SCAN puts the magnetic metals Cr, Fe and Co too low in energy beside many of their compounds, so one that has been made can seem unstable, most of all where that element is among its competing phases.", "r²SCAN can give a metal moments that are too large, or that the real one lacks, and can choose the wrong order."], "caution": "The crystal's structure or ground state is in some doubt; see the notes after the results.", "values": {"mean_charges_e": {"V": 1.19, "Fe": -0.31, "Co": -0.5, "Ir": -2.82, "Al": 2.04}, "charges_of_unlike_sites_e": {"Ir1": -2.79, "Ir2": -2.85}, "mean_basin_volumes_Å3": {"V": 9.2, "Fe": 13.0, "Co": 13.4, "Ir": 24.5, "Al": 5.1}}, "structure": {"cell": {"a": 4.189, "c": 5.932}, "sites": [["V", "2g", 0, 0.5, 0.2444], ["Fe", "1a", 0, 0, 0], ["Co", "1c", 0.5, 0.5, 0.5], ["Ir", "1b", 0.5, 0.5, 0], ["Ir", "1d", 0, 0, 0.5], ["Al", "2g", 0, 0.5, 0.7449]], "relaxed_in": "r²SCAN", "starting_structure": "a calculated one from the Open Quantum Materials Database"}, "ground_state": {"method": "r²SCAN", "program": "our DFT code", "energy_above_hull_meV_per_atom": 43, "magnetic_order": "ferrimagnetic", "kind_of_order_is_decided_in_this_method": false}, "notes_on_the_results": {"notes": ["The remaining notes are on the crystal's structure and ground state.", "The magnetic order is undecided, since the lowest states are too close to rank with confidence."]}, "run_times": {"this_property": ["Our DFT code, r²SCAN single point with Bader charges (8 atoms, 864 k-points, spin-polarised): 78 s on 4 vCPUs (AMD EPYC)."]}}